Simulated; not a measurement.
{"material": "amorphous Ge₁₆Se₅₇S₂₇", "nominal_atomic_percent": {"Ge": 16.0, "S": 27.0, "Se": 57.0}, "how_its_cells_were_made": "A learned potential (a NEP) cooled 6 melts of about 100 atoms (starting temperature 1200 K) at 0.7 K/ps, under 0.3 GPa, and another, PET-MAD, annealed them. VASP, in r²SCAN+rVV10 without spin, then relaxed each glass's atoms and volume at 0 K. The melts were cooled under a load, which was chosen to bring six trial glasses near their measured densities. So fast a quench leaves more disorder than a real glass has, and the composition may really crystallise or unmix.", "cell": "Number 2 of 6. One cell's values scatter about the glass's.", "atoms_in_the_cell": {"Ge": 16, "S": 27, "Se": 57}, "structure": {"method": "A learned potential's quench, last relaxed in r²SCAN+rVV10 by our DFT code.", "cubic_cell_side_angstrom": 14.34, "positions_angstrom": {"Ge": [[9.14, 9.58, 8.26], [10.94, 6.97, 7.02], [1.4, 3.62, 4.69], [4.29, 5.42, 9.95], [9.01, 11.75, 10.87], [13.4, 14.15, 12.68], [1.59, 11.28, 5.29], [13.37, 12.45, 1.18], [10.41, 3.64, 8.75], [2.96, 5.54, 13.31], [2.84, 2.94, 1.51], [2.76, 13.32, 7.93], [8.98, 4.58, 0.24], [3.33, 2.09, 9.92], [8.85, 4.31, 11.25], [1.16, 2.46, 12.88]], "S": [[12.43, 7.01, 12.74], [11.14, 4.57, 0.92], [9.79, 1.17, 2.25], [12.37, 14.24, 0.3], [1.13, 7.21, 9.95], [2.55, 13.28, 5.69], [11.82, 11.11, 2.11], [14.2, 11.19, 13.89], [5.0, 3.43, 10.61], [3.22, 2.64, 5.55], [1.06, 4.67, 12.55], [8.7, 2.98, 13.06], [10.35, 8.17, 5.2], [0.65, 8.5, 11.61], [1.04, 1.9, 0.67], [6.18, 0.57, 0.03], [8.26, 3.31, 9.34], [11.56, 8.55, 11.86], [3.94, 6.75, 11.72], [10.53, 10.76, 9.56], [11.1, 12.39, 3.55], [5.89, 6.73, 9.06], [2.42, 7.25, 0.39], [13.57, 1.91, 11.93], [4.09, 8.46, 0.33], [7.63, 4.09, 2.0], [4.55, 10.49, 11.69]], "Se": [[7.47, 6.16, 11.8], [0.29, 5.28, 5.99], [3.71, 10.44, 13.7], [13.63, 6.33, 9.33], [2.05, 4.79, 2.73], [6.23, 12.57, 6.09], [5.35, 11.96, 3.98], [10.62, 2.35, 3.92], [1.57, 11.03, 2.92], [13.04, 7.49, 0.49], [14.13, 8.29, 3.87], [13.36, 6.04, 4.17], [9.25, 7.29, 8.63], [3.97, 1.18, 2.72], [12.73, 2.83, 3.03], [6.92, 10.08, 8.94], [6.9, 10.56, 2.97], [6.33, 4.51, 6.29], [0.05, 1.7, 4.31], [13.77, 11.26, 6.35], [11.58, 1.6, 8.42], [7.82, 7.03, 3.63], [7.25, 12.36, 9.38], [0.64, 13.58, 9.01], [8.07, 10.29, 12.56], [5.42, 6.64, 6.92], [10.91, 4.63, 6.64], [4.45, 0.58, 8.47], [13.67, 13.47, 7.06], [1.51, 3.34, 9.07], [4.2, 14.16, 0.86], [6.52, 8.69, 4.5], [7.3, 0.3, 5.83], [9.99, 13.73, 11.74], [1.04, 12.81, 12.88], [6.83, 13.22, 13.24], [9.52, 13.94, 6.14], [8.76, 6.77, 13.68], [6.3, 5.81, 2.15], [0.7, 13.24, 2.64], [11.1, 4.79, 10.71], [2.8, 0.98, 11.94], [13.03, 7.89, 7.59], [9.25, 13.44, 2.92], [13.41, 9.75, 10.93], [2.14, 8.13, 3.98], [8.43, 11.71, 0.02], [2.79, 10.26, 10.21], [9.85, 0.03, 8.42], [4.85, 3.98, 4.64], [2.63, 9.24, 6.02], [11.15, 6.67, 1.65], [10.03, 10.16, 6.12], [4.35, 3.85, 14.24], [12.15, 13.12, 10.97], [2.85, 5.03, 8.11], [3.75, 11.16, 8.29]]}}, "density": {"method": "The volume that VASP's r²SCAN+rVV10 gave after the learned potential's quench.", "known_error": "It was about 4% under the measured density in 32 chalcogenide glasses and films.", "g_per_cm3": 3.68}, "thermal_conductivity": {"method": "Calculated by the harmonic theory of Allen and Feldman, in r²SCAN+rVV10 without spin, by our plane-wave PAW DFT code. That relaxed the cell's atoms again at its volume, to 0.003 eV/Å, and found its force constants by perturbation theory, at 300 eV and Γ. They were interpolated to 4×4×4 wavevectors, with the long-ranged forces of the Born charges. A mode's diffusivity sums its couplings to the others by the heat flux, and we gave that sum's delta function a Gaussian's standard deviation of 0.44 meV, which is four spacings of the lower half of the modes. The modes have Bose–Einstein statistics, and the structure is frozen at every temperature. Anharmonicity, the long free paths of sound waves, any electrons' heat and a film's interfaces are left out.", "known_error": "It usually reads low, and it failed its check on changes. For about 35 chalcogenide glasses and films at room temperature, it gave a median of about 0.75 of the measured value, and 0.6 to 1.15 for eight in ten. Most bulk selenides read about 0.7, as did Ge₂Sb₂Te₅, the best-measured film, while one laboratory's films and two Te-rich glasses mostly read high. It followed the changes among bulk Ge–Ga–Se glasses, but among like tellurides it did worse than assuming none. Other temperatures are unchecked, and many such glasses soften or crystallise below 600 K.", "at_300_k_w_per_m_k": 0.128, "along_x_y_and_z_at_300_k_w_per_m_k": [0.101, 0.135, 0.146], "by_temperature_w_per_m_k": {"100 K": 0.116, "150 K": 0.122, "200 K": 0.125, "250 K": 0.127, "300 K": 0.128, "400 K": 0.128, "500 K": 0.129, "600 K": 0.129}}, "dielectric_response": {"method": "Perturbation theory in r²SCAN+rVV10 by our DFT code, on one shifted k-point, with the ions' part from the harmonic modes at Γ. One soft mode can dominate that part in a cell.", "known_error": "These weren't checked against measurements, and defect levels in a quenched cell's gap can inflate them. In 99 chalcogenide cells the electronic constant was a median 6% above that of a method in VASP, and the static one 9%.", "electronic_dielectric_constant": 5.97, "static_dielectric_constant": 7.48, "mean_born_charges_e": {"Ge": 2.44, "S": -0.87, "Se": -0.27}}, "run_times": ["r²SCAN+rVV10 relaxation, perturbation theory with a field and Allen–Feldman sums in our DFT code (100 atoms): 859 s on 16 vCPUs (AMD EPYC)."]}